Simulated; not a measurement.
{"formula": "Ba3Ge2As4", "space_group": "C2/c", "property": "effective masses", "method": {"name": "r²SCAN+rVV10 without spin–orbit coupling or phonons, as the bare bands' conductivity masses, averaged over each edge's carriers at 300 K", "program": "The DFT code and BoltzTraP2 26.3.1", "known_error": "Our tests don't cover masses that fail their checks, or that are from a gap under 0.1 eV."}, "caution": "Some of these results are doubtful; see the notes after them.", "values": {"electron_mass_mₑ": null, "hole_mass_mₑ": null}, "structure": {"cell": {"a": 15.773, "b": 9.06, "c": 7.822, "beta": 88.31}, "sites": [["Ba", "4e", 0, 0.0172, 0.25], ["Ba", "8f", 0.1303, 0.3938, 0.8963], ["Ge", "8f", 0.1889, 0.1541, 0.5075], ["As", "8f", 0.0573, 0.2782, 0.5063], ["As", "8f", 0.2135, 0.0665, 0.8237]], "relaxed_in": "r²SCAN+rVV10", "starting_structure": "a calculated one from the Alexandria database"}, "ground_state": {"method": "r²SCAN+rVV10", "program": "dft", "energy_above_hull_meV_per_atom": 85, "magnetic_order": "none"}, "notes_on_the_results": {"notes": ["Carrier masses, by BoltzTraP2 on the DFT code's bands in r²SCAN+rVV10 without spin–orbit coupling, whose gap is 0.10 eV. They are averaged over the carriers in all of a band edge's valleys at 300 K, with one relaxation time. Below, k is in the reciprocal axes of the conventional cell. The figures in these notes are only a guide, and aren't given as values.", "Electrons, whose edge lies at a point near k = (0.9, 0, −0.13): 0.15 mₑ at 8° from c, 0.16 along b and 0.75 at 8° from the normal to the bc plane, with a harmonic mean of 0.21. Their density-of-states mass, with all bands and valleys, is 0.35 mₑ. At the edge's own wavevector, the next band lies 1.44 eV higher. Among the states within 0.1 eV of the edge, that vertical distance falls to about 1.27 eV.", "Holes, whose edge lies at the zone-boundary point k = (1, 0, 0): 0.50 mₑ along b, 0.59 at 10° from c and 2.08 at 10° from the normal to the bc plane, with a harmonic mean of 0.72. Their density-of-states mass, with all bands and valleys, is 1.57 mₑ. At the edge's own wavevector, the next band lies 0.28 eV lower. Among the states within 0.1 eV of the edge, that vertical distance falls to about 0.01 eV.", "With a gap under 0.1 eV the masses are unsure, since a slight error in the levels could close it, or change a light mass greatly.", "The remaining notes are on the crystal's structure and ground state.", "The crystal lies 85 meV per atom above another structure of this formula, one built by analogy with a form of Ba₃Si₂As₄, in space group C2/c too but with its atoms arranged differently.", "In r²SCAN+rVV10, a gap as narrow as this crystal's is often half the real one, or less."]}, "run_times": {"this_property": ["r²SCAN+rVV10 single point with band energies, 7 runs (18 atoms, 48 k-points): from 16 s (bands at 1 k-point) to 97 s (bands at 320 k-points) on 16 vCPUs, summing to 6.9 min.", "BoltzTraP2, band interpolation and Boltzmann transport (18 atoms, 5 bands, 736 irreducible k-points): 16 s on 4 vCPUs (AMD EPYC).", "Together these used 1.8 vCPU-hours."]}}